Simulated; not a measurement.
{"material": "amorphous SiO₂/largely crystalline HfO₂ with an oxide layer of 50% Li and 50% U", "family": "dipole layers between amorphous silica and largely crystalline hafnia", "design": {"dopant": "Li", "codopant": "U", "share": 50}, "added_cations_1e14_per_cm2": {"Li": 3.63, "U": 3.63}, "method": "Learned potentials made this structure. NEP89 quenched the two films, and PET-MAD relaxed them, and then, with every mass set to 25 u, melted the middle of the stack at 5000 K, held it at 3200 K for 4.5 ps, cooled it to 1400 K in 9 ps and then to 100 K, and relaxed it. r²SCAN at 500 eV (PAW, Γ point, dipole correction) then relaxed it for up to 12 steps, towards 0.12 eV/Å. Atoms tagged 0 stayed where the potentials put them, and those tagged 2 moved as one body. The undoped stacks' and crystalline oxides' values were calculated beforehand in the DFT code, with the same PAW files. A threshold shift is the vacuum step of a blank, which is the same stack with a layer of HfO₂, less this stack's.", "check_against_measurements": "This method missed its check: for six elements, differences between mean shifts were 0.32 V off, where 0.25 was allowed and predicting no change gives 0.44. That supports a large change's direction, and not its size. The other quantities are unchecked. No measured shift was compared for Li. No measured shift was compared for U.", "limits": "There is no silicon channel, gate metal or fixed charge, and the layer was put at the interface by hand. The potentials have no explicit long-range electrostatics. PET-MAD's energies favour large dipoles more than r²SCAN's do, so it probably exaggerates differences between layers. The slab's free faces can set its gap. The melt's height is fixed by an assumed volume for each oxide, which the added thickness mostly repeats.", "note": "This is one small glass. Its step scatters from glass to glass by 0.6 to 1.2 V, depending on the layer, so only the mean of many is a prediction. A state's shares are as the DFT code divides it among the atoms, and another division would give other shares.", "zero_of_the_shifts": "The blank only adds HfO₂ to HfO₂, which should shift nothing, yet its vacuum step lies 0.26 ± 0.05 V from that of the stack with no layer, for an unknown cause. So the zero of these shifts is unsure by about that much, and those from the blank were mostly more negative than the measured ones.", "threshold_shift_of_all_cells_V": {"mean": -0.603, "standard_error": 0.077, "cells": 122, "mean_from_the_stack_with_no_layer": -0.338}, "r2SCAN": {"vacuum_step_hafnia_less_silica_eV": -0.562, "slab_gap_eV": 0.938, "highest_filled_state_shares": {"O": 0.88, "Si": 0.0, "Hf": 0.05, "Li": 0.03, "U": 0.05}, "lowest_empty_state_shares": {"O": 0.13, "Si": 0.0, "Hf": 0.0, "Li": 0.0, "U": 0.87}, "threshold_shift_V": -1.057, "largest_force_left_eV_per_angstrom": 0.087, "dopants": {"Li": {"effective_coordination_number": 3.61, "oxygen_bond_angstrom": 1.988, "share_of_its_oxygens_on_Si": 0.38, "share_of_its_oxygens_on_Hf": 0.75}, "U": {"effective_coordination_number": 5.06, "oxygen_bond_angstrom": 2.043, "share_of_its_oxygens_on_Si": 0.33, "share_of_its_oxygens_on_Hf": 0.57}}, "Si_O_Si_bridges": 42, "oxygens_on_one_Si": 12, "O_O_bonds": 0}, "structure_from_the_learned_potentials": {"cell_angstrom": [10.5, 10.5, 29.0], "elements": "O O O O O O Si Si O Si Si O Si Si O O O Si O O O O O Si O Si O O O O O O Si O O Si Si Si O Si O O O O Si O O O Si O O Si Si Si O Si O O O Si O Si O O O Si O O O Si O O O Hf O Hf O O Hf O O O O O Hf Hf O O O O O O Hf O Hf O O O O Hf O O O O O O Hf Hf Hf Hf O O Hf O O O Hf Hf O O O Hf O O O Hf Hf Hf O Hf O O O Hf Hf O O Hf O O O O O Hf Li O O O O U O O O O U O U Li U O O Li O O O Li", "tags": "0100101101011100000011111000011001011101100101010000111000100011111111112112211222121222121121121111222111121211222221222121222221211211121121111111111111111111111111", "positions_angstrom": [[6.141, 8.973, 7.502], [10.026, 2.941, 12.897], [9.391, 1.949, 9.262], [10.166, 5.298, 6.456], [1.084, 7.823, 10.048], [6.963, 2.756, 8.614], [8.339, 3.201, 9.403], [7.385, 8.757, 14.981], [1.742, 6.793, 5.684], [4.625, 9.056, 10.714], [8.683, 5.002, 7.062], [8.514, 10.447, 11.341], [8.578, 3.627, 12.553], [2.731, 0.514, 11.77], [5.403, 3.307, 6.656], [3.148, 7.397, 7.86], [1.824, 9.548, 8.185], [3.17, 6.574, 6.456], [3.683, 3.306, 8.634], [4.172, 9.455, 9.251], [5.934, 9.812, 11.298], [7.428, 3.024, 13.557], [9.429, 6.53, 10.702], [3.356, 2.765, 10.101], [6.748, 5.681, 10.703], [0.199, 6.823, 6.206], [8.494, 9.266, 6.778], [4.538, 7.1, 5.727], [6.724, 8.22, 5.206], [4.621, 3.008, 11.134], [2.082, 3.655, 10.604], [7.877, 6.436, 6.84], [0.592, 8.653, 8.772], [1.332, 5.924, 11.747], [10.077, 9.801, 9.255], [8.996, 0.368, 9.791], [0.339, 7.117, 11.294], [7.353, 9.454, 12.013], [7.638, 0.006, 9.016], [8.023, 6.333, 11.502], [2.267, 7.8, 17.801], [3.407, 5.007, 6.707], [8.854, 4.558, 8.635], [2.797, 4.265, 13.031], [5.357, 8.448, 6.145], [5.342, 4.758, 13.679], [4.016, 9.436, 6.487], [1.801, 0.032, 18.307], [8.147, 7.855, 5.996], [7.968, 3.675, 6.376], [6.979, 1.038, 6.668], [7.304, 10.127, 7.489], [0.405, 1.614, 13.433], [5.248, 5.974, 10.101], [5.458, 2.244, 14.985], [4.506, 4.257, 7.623], [0.11, 7.644, 7.608], [5.345, 5.358, 8.536], [7.639, 7.851, 11.917], [3.329, 9.028, 7.935], [9.567, 7.525, 5.228], [6.842, 2.643, 7.004], [8.149, 3.329, 11.008], [8.988, 8.803, 15.188], [3.334, 9.494, 11.651], [6.987, 2.869, 15.155], [3.902, 5.461, 10.876], [2.973, 1.21, 10.305], [5.073, 7.536, 10.458], [2.526, 4.894, 11.555], [0.172, 8.078, 12.558], [9.929, 0.572, 14.158], [0.074, 3.675, 23.792], [9.156, 0.287, 16.072], [3.936, 7.11, 15.29], [0.072, 10.366, 22.266], [5.323, 9.248, 21.979], [7.005, 5.332, 20.09], [5.35, 6.748, 19.624], [5.322, 6.526, 21.78], [5.323, 3.996, 21.97], [7.071, 3.676, 23.789], [3.676, 5.378, 19.974], [8.822, 9.251, 21.974], [5.301, 1.603, 19.709], [7.073, 5.114, 22.26], [0.075, 6.482, 23.732], [0.07, 1.232, 23.743], [3.618, 0.14, 20.137], [1.822, 9.246, 21.975], [0.086, 5.403, 20.218], [0.215, 6.837, 15.139], [1.822, 7.774, 23.363], [6.965, 9.71, 16.252], [3.571, 4.06, 18.284], [8.824, 4.001, 21.978], [5.352, 0.223, 18.214], [1.714, 5.043, 18.216], [5.363, 2.963, 18.129], [6.964, 9.486, 18.406], [5.33, 1.275, 21.782], [8.823, 6.528, 21.777], [3.57, 8.922, 23.794], [7.095, 2.614, 19.951], [3.525, 10.342, 16.445], [7.3, 7.822, 19.485], [7.116, 4.05, 18.436], [1.823, 2.527, 23.368], [8.985, 6.555, 19.637], [5.322, 7.775, 23.366], [7.842, 1.746, 15.838], [7.064, 0.092, 20.124], [0.075, 5.112, 22.26], [3.573, 6.479, 23.736], [1.827, 6.523, 21.778], [0.071, 8.923, 23.79], [3.573, 10.36, 22.265], [1.789, 0.965, 16.269], [7.072, 6.482, 23.734], [7.073, 8.924, 23.792], [8.824, 1.28, 21.782], [1.791, 1.468, 19.721], [1.825, 3.994, 21.974], [5.304, 8.137, 18.001], [3.574, 3.673, 23.791], [3.574, 5.112, 22.261], [8.822, 7.778, 23.362], [5.324, 2.528, 23.364], [3.575, 1.231, 23.735], [8.919, 1.47, 19.649], [1.819, 1.274, 21.785], [5.388, 5.52, 17.989], [3.584, 7.916, 19.888], [7.073, 10.366, 22.267], [0.109, 3.627, 17.628], [0.015, 7.745, 19.249], [8.702, 2.882, 18.126], [8.823, 2.528, 23.369], [1.968, 9.767, 14.149], [0.18, 2.625, 19.627], [7.077, 1.233, 23.743], [3.492, 2.681, 19.832], [10.428, 4.282, 15.87], [1.72, 6.597, 19.516], [5.362, 0.585, 16.219], [10.466, 1.653, 16.828], [1.199, 0.891, 12.169], [3.895, 4.471, 16.139], [0.562, 9.772, 16.298], [4.574, 3.054, 13.236], [7.084, 9.627, 13.615], [1.544, 2.098, 14.521], [6.753, 7.268, 15.115], [3.719, 1.27, 12.88], [0.776, 8.441, 14.606], [8.447, 5.262, 12.688], [5.217, 5.86, 15.707], [0.122, 9.517, 18.685], [3.514, 9.271, 18.242], [0.038, 0.182, 20.214], [6.889, 4.263, 16.019], [1.247, 4.084, 14.607], [8.77, 10.428, 18.134], [8.763, 5.439, 18.0], [2.178, 2.563, 17.59], [9.3, 5.718, 16.07]]}, "structure_after_r2SCAN": {"cell_angstrom": [10.5, 10.5, 29.0], "elements": "O O O O O O Si Si O Si Si O Si Si O O O Si O O O O O Si O Si O O O O O O Si O O Si Si Si O Si O O O O Si O O O Si O O Si Si Si O Si O O O Si O Si O O O Si O O O Si O O O Hf O Hf O O Hf O O O O O Hf Hf O O O O O O Hf O Hf O O O O Hf O O O O O O Hf Hf Hf Hf O O Hf O O O Hf Hf O O O Hf O O O Hf Hf Hf O Hf O O O Hf Hf O O Hf O O O O O Hf Li O O O O U O O O O U O U Li U O O Li O O O Li", "tags": "0100101101011100000011111000011001011101100101010000111000100011111111112112211222121222121121121111222111121211222221222121222221211211121121111111111111111111111111", "positions_angstrom": [[6.141, 8.973, 7.502], [10.316, 3.199, 12.668], [9.391, 1.949, 9.262], [10.166, 5.298, 6.456], [1.137, 7.874, 10.049], [6.963, 2.756, 8.614], [8.348, 3.201, 9.384], [7.598, 8.736, 14.737], [1.742, 6.793, 5.684], [4.636, 9.065, 10.705], [8.683, 5.002, 7.062], [8.539, 10.492, 11.317], [8.783, 3.764, 12.435], [2.828, 0.506, 11.756], [5.403, 3.307, 6.656], [3.148, 7.397, 7.86], [1.824, 9.548, 8.185], [3.17, 6.574, 6.456], [3.683, 3.306, 8.634], [4.172, 9.455, 9.251], [5.938, 9.875, 11.215], [7.836, 3.07, 13.519], [9.342, 6.775, 10.55], [3.441, 2.758, 10.137], [6.721, 5.714, 10.694], [0.199, 6.823, 6.206], [8.494, 9.266, 6.778], [4.538, 7.1, 5.727], [6.724, 8.22, 5.206], [4.506, 3.137, 11.35], [2.072, 3.519, 10.59], [7.877, 6.436, 6.84], [0.592, 8.653, 8.772], [1.081, 5.724, 11.39], [10.077, 9.801, 9.255], [9.007, 0.379, 9.77], [0.308, 7.116, 11.199], [7.343, 9.535, 11.942], [7.638, 0.006, 9.016], [8.001, 6.437, 11.416], [2.444, 7.859, 17.398], [3.407, 5.007, 6.707], [8.854, 4.558, 8.635], [2.696, 4.564, 12.935], [5.357, 8.448, 6.145], [5.395, 4.706, 13.512], [4.016, 9.436, 6.487], [2.003, 0.036, 17.959], [8.147, 7.855, 5.996], [7.968, 3.675, 6.376], [6.979, 1.038, 6.668], [7.304, 10.127, 7.489], [0.573, 1.818, 13.242], [5.217, 5.996, 10.077], [5.634, 2.224, 14.615], [4.506, 4.257, 7.623], [0.11, 7.644, 7.608], [5.345, 5.358, 8.536], [7.591, 7.919, 11.913], [3.329, 9.028, 7.935], [9.567, 7.525, 5.228], [6.842, 2.643, 7.004], [8.208, 3.391, 10.971], [9.213, 8.883, 14.724], [3.358, 9.461, 11.669], [7.132, 2.859, 14.941], [3.762, 5.517, 10.662], [3.197, 1.174, 10.305], [5.076, 7.542, 10.502], [2.428, 4.898, 11.349], [0.364, 7.917, 12.583], [10.025, 0.927, 14.039], [0.254, 3.71, 23.462], [9.245, 0.346, 15.824], [4.127, 7.054, 14.999], [0.253, 10.401, 21.936], [5.503, 9.283, 21.649], [7.116, 5.353, 19.761], [5.512, 6.749, 19.322], [5.502, 6.561, 21.45], [5.504, 4.031, 21.64], [7.251, 3.712, 23.459], [3.845, 5.384, 19.644], [9.003, 9.286, 21.644], [5.522, 1.63, 19.383], [7.253, 5.15, 21.93], [0.255, 6.517, 23.402], [0.251, 1.268, 23.413], [3.808, 0.137, 19.784], [2.002, 9.281, 21.645], [0.246, 5.438, 19.83], [0.353, 6.768, 15.181], [2.002, 7.809, 23.033], [7.282, 9.608, 16.077], [3.754, 4.028, 17.967], [9.004, 4.036, 21.648], [5.558, 0.236, 17.887], [1.938, 5.072, 17.82], [5.55, 2.991, 17.8], [7.167, 9.507, 18.197], [5.51, 1.31, 21.452], [9.003, 6.563, 21.447], [3.75, 8.957, 23.464], [7.294, 2.651, 19.602], [3.72, 10.36, 16.126], [7.449, 7.882, 19.315], [7.303, 4.111, 18.112], [2.003, 2.562, 23.038], [9.145, 6.635, 19.312], [5.502, 7.81, 23.036], [7.787, 1.732, 15.828], [7.208, 0.158, 19.836], [0.255, 5.148, 21.93], [3.753, 6.514, 23.406], [2.007, 6.558, 21.448], [0.251, 8.958, 23.46], [3.753, 10.395, 21.935], [1.916, 0.861, 15.964], [7.252, 6.518, 23.404], [7.253, 8.959, 23.462], [9.004, 1.316, 21.452], [1.99, 1.461, 19.408], [2.005, 4.029, 21.644], [5.513, 8.158, 17.743], [3.754, 3.708, 23.461], [3.754, 5.147, 21.931], [9.002, 7.813, 23.032], [5.504, 2.564, 23.034], [3.755, 1.266, 23.405], [9.147, 1.572, 19.348], [1.999, 1.309, 21.455], [5.431, 5.546, 17.606], [3.71, 7.92, 19.546], [7.253, 10.401, 21.937], [0.413, 3.59, 17.291], [0.194, 7.786, 18.881], [8.989, 3.092, 17.899], [9.003, 2.563, 23.039], [1.938, 9.869, 14.132], [0.44, 2.675, 19.308], [7.257, 1.268, 23.413], [3.682, 2.693, 19.505], [10.389, 4.262, 15.61], [1.878, 6.611, 19.155], [5.629, 0.569, 15.926], [10.641, 1.639, 16.573], [1.28, 0.945, 12.035], [4.048, 4.316, 15.627], [0.568, 9.718, 16.173], [4.159, 3.154, 13.483], [7.094, 9.742, 13.537], [1.786, 2.298, 14.276], [6.999, 7.239, 14.836], [3.742, 1.228, 12.928], [0.975, 8.357, 14.615], [8.582, 5.39, 12.556], [5.434, 5.834, 15.402], [0.272, 9.57, 18.322], [3.727, 9.296, 17.942], [0.243, 0.228, 19.874], [6.998, 4.291, 15.762], [1.015, 4.328, 14.203], [8.928, 10.537, 17.896], [8.637, 5.719, 17.635], [2.394, 2.542, 17.22], [9.272, 5.697, 15.832]]}, "run_times": ["melt and quench of 2 cells with the learned potential PET-MAD, 64 runs (166 atoms): 2,204 to 5,526 s each on 4 vCPUs (AMD EPYC, Intel Xeon).", "r²SCAN relaxation, 127 runs (166 atoms): 460 to 5,782 s each on 16 vCPUs (AMD EPYC, Intel Xeon).", "HSE06 single point, 4 runs (166 atoms): 668 to 1,312 s each on 16 vCPUs (AMD EPYC, Intel Xeon)."]}